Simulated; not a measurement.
{"formula": "Tl3PmSe3", "space_group": "P2_1/m", "property": "effective masses", "method": {"name": "r²SCAN+rVV10 without spin–orbit coupling or phonons, as the bare bands' conductivity masses, averaged over each edge's carriers at 300 K", "program": "Our DFT code and BoltzTraP2 26.3.1", "known_error": "We have no test with 4f electrons in the core, and in our tests against HSE06 with spin–orbit coupling, r²SCAN's mean masses were 8% off for the electrons of 12 semiconductors and 13% off for the holes of nine, which were mostly too light."}, "notes": ["A carrier's mass is the harmonic mean over directions.", "The distance to the next band is the least at one k-point, among the states within 0.1 eV of the edge.", "Spin–orbit coupling on its heavy atoms can change the masses markedly.", "Real 4f levels, which are left out, can lie within the gap, and then take the place of a band edge.", "Values are capped at 50 mₑ. A heavier mass is only rough, and the interpolation's noise can make it far too light.", "Coordinates of k are in the reciprocal axes of the conventional cell.", "The remaining notes are on the crystal's structure and ground state.", "Pm is calculated as trivalent, with its 4f electrons held in the core, so their moment and levels are left out. Its PAW file is pslibrary's, regenerated with an added f projector that was set by agreement with VASP.", "Without spin–orbit coupling, a narrow gap in r²SCAN+rVV10 of a compound of Sb, Te, Hg or Tl can be too wide as well as too narrow.", "With spin–orbit coupling a gap in r²SCAN+rVV10 is usually too narrow, so it needn't be nearer the real one than the gap without.", "The ground state's values with spin–orbit coupling are our DFT code's without it, plus the changes that VASP finds in r²SCAN, since our DFT code can't add it with our PAW files that hold 4f electrons in the core."], "caution": "Some of these results are doubtful; see the notes after them.", "structure": {"cell": {"a": 8.855, "b": 4.263, "c": 12.198, "beta": 98.84}, "sites": [["Tl", "2e", 0.0979, 0.25, 0.3493], ["Tl", "2e", 0.1883, 0.25, 0.8521], ["Tl", "2e", 0.674, 0.25, 0.8887], ["Pm", "2e", 0.6083, 0.25, 0.3824], ["Se", "2e", 0.1638, 0.25, 0.6014], ["Se", "2e", 0.5703, 0.25, 0.142], ["Se", "2e", 0.6233, 0.25, 0.625]], "relaxed_in": "r²SCAN+rVV10", "starting_structure": "a calculated one from the Alexandria database"}, "values": {"electron_mass_mₑ": 0.33, "electron_masses_by_direction_mₑ": {"along b": 0.25, "at 16° from the normal to the ab plane": 0.29, "at 16° from a": 0.58}, "electron_density_of_states_mass_mₑ": 0.55, "effective_density_of_conduction_states_at_300_K_per_cm3": 1e+19, "conduction_bottom_at": "near k = (0, 0.46, 0)", "distance_to_the_next_conduction_band_eV": 0.0, "hole_mass_mₑ": 0.5, "hole_masses_by_direction_mₑ": {"along a": 0.32, "along b": 0.34, "normal to the ab plane": "over 50"}, "hole_density_of_states_mass_mₑ": 1.1, "effective_density_of_valence_states_at_300_K_per_cm3": 2.8e+19, "valence_top_at": "zone-boundary point k = (0.5, 0, −0.5)", "distance_to_the_next_valence_band_eV": 0.16}, "ground_state": {"method": "r²SCAN+rVV10", "program": "our DFT code", "energy_above_hull_meV_per_atom": 12, "magnetic_order_without_4f_moments": "none"}, "notes_on_the_results": {"notes": ["Holes, whose edge lies at the zone-boundary point k = (0.5, 0, −0.5): 0.32 mₑ along a, 0.34 along b and 480 normal to the ab plane, with a harmonic mean of 0.50. Their density-of-states mass, with all bands and valleys, is 1.09 mₑ. At the edge's own wavevector, the next band lies 0.22 eV lower. Among the states within 0.1 eV of the edge, that vertical distance falls to about 0.16 eV.", "HSE06 puts the valence top at zone-boundary point k = (0.5, 0, 0), so the holes' masses may differ from these.", "The remaining notes are on the crystal's structure and ground state.", "The ground state's band edges weren't searched for again with spin–orbit coupling, so its gap with that may be too wide."]}, "run_times": {"this_property": ["Our DFT code, r²SCAN+rVV10 single point with band energies, 6 runs (14 atoms, 24 k-points): from 12 s (bands at 39 k-points) to 42 s (bands at 320 k-points) on 16 vCPUs (Intel Xeon), summing to 3.4 min.", "Our DFT code, r²SCAN+rVV10 single point with band energies (14 atoms, 24 k-points, bands at 1 k-point): 19 s on 4 vCPUs (Intel Xeon).", "BoltzTraP2, band interpolation and Boltzmann transport (14 atoms, 5 bands, 734 irreducible k-points): 17 s on 4 vCPUs (Intel Xeon).", "Together these used 56 vCPU-minutes."]}}